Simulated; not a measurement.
{"formula": "SrTiO3", "space_group": "Pm-3m", "property": "point defect", "of": {"defect": "Zr on Sr's site"}, "method": {"name": "DD-RSH-CAM supercell at one k-point, with the atoms relaxed from where r²SCAN left them after a search in PBEsol, and corrected for its size, with r²SCAN's changes of energy in a larger supercell of 130 atoms", "program": "Our DFT code for the hybrid's energies, with VASP 6.6.1 for the search and the defect's orbitals, our DFT code for the band gap and the permittivities, and pydefect 0.10.1 for the correction", "known_error": "Only four levels of V to Ni in semiconductors were checked, which were 0.5 eV from measured ones on average and up to 1.2; those tests had no larger supercell, no relaxation in the hybrid and no 4d or 5d guest. This method failed a later check on impurities of many sorts, though it would have passed without the cases in Ge. It missed 6 of 24 measured levels, and we allowed at most a fifth. With each missed one put at a band edge, it was off by 19% of the gap on average, and a guess of mid-gap by 28%. That leaves out 82 more, which it hadn't settled or hadn't been run for. Of the 17 in hosts other than Ge it missed 3, and was off by 14%, against that guess's 25%. Those checks against measurement, and any on this hybrid's levels in the notes, took its energies from VASP, and weren't repeated with our DFT code's, which are used here."}, "notes": ["Where Zr has a partly filled d or f shell, its levels are less sure, since its starting structures and spins come from semilocal functionals, and a hybrid too can misplace such a shell.", "Each charge's spin was chosen at a k-point that splits degenerate levels, and in PBEsol unless another came close there, so a higher one may be the true one. Only the nearest neighbours are listed, so longer bonds may be left out.", "The remaining notes are on the crystal's structure and ground state.", "The gap in r²SCAN is typically 20 to 30% too narrow, by our tests."], "caution": "Some of these results are doubtful; see the notes after them.", "values": {"host_band_gap_eV": 4.26, "stable_charges": [2, 1, 0], "further_charges_may_be_stable": true, "transition_levels": [{"charges": "+2/+1", "above_valence_band_eV": 3.92, "below_conduction_band_eV": 0.34}, {"charges": "+1/0", "above_valence_band_eV": null, "below_conduction_band_eV": null}], "capture_of_a_carrier": {"charge_before": 1, "captures": "hole", "zero_phonon_line_eV": 3.92, "relaxation_energy_eV": 1.04, "mean_phonon_energy_meV": 93, "huang_rhys_factor": 11.2, "classical_barrier_to_nonradiative_capture_eV": 1.99, "emission_peak_if_radiative_eV": 2.88, "emission_width_at_300_K_eV": 0.75}}, "structure": {"cell": {"a": 3.907}, "sites": [["Sr", "1a", 0, 0, 0], ["Ti", "1b", 0.5, 0.5, 0.5], ["O", "3c", 0, 0.5, 0.5]], "relaxed_in": "r²SCAN", "starting_structure": "a measured one from the Crystallography Open Database"}, "ground_state": {"method": "r²SCAN", "program": "our DFT code", "energy_above_hull_meV_per_atom": 0, "magnetic_order": "none"}, "notes_on_the_results": {"notes": ["The perfect crystal gains by a distortion that a defect or a carrier set off in another calculation, so it is probably unstable at 0 K, and these numbers are for the undistorted form.", "Charges from +2 to 0 were calculated, in a supercell of 60 atoms whose images lie 9.6 Å apart. There, at one mean-value k-point, away from Γ, VASP relaxed eleven defect structures with PBEsol, and then, with r²SCAN, the best at each charge that the defect held. A relaxation stops, often at its first step in the second functional, once it is predicted to gain under 4 meV more in the first or 8 meV in the second, and that gain is counted. One that runs out of steps may have up to 50 meV left. The size correction (after Kumagai and Oba) uses a static permittivity taken as over 200. In our DFT code's perturbation theory with r²SCAN a polar vibration is imaginary, at 87i cm⁻¹, so the crystal has no static permittivity of its own, and that vibration is taken as real and very soft.", "VASP then relaxed the perfect cell and two of the defect's structures in DD-RSH-CAM, on the same lattice. The perfect cell's atoms hardly moved. The valence-band top is the perfect cell's highest level, moved by r²SCAN's step from its k-point to the true top, and the gap of 4.3 eV is DD-RSH-CAM's by our DFT code. DD-RSH-CAM's share of exact exchange falls from 100% at short range to 18% at long range, which is the inverse of the crystal's electronic permittivity, and is half way between at 0.3 Å. Where a band edge is made of d levels whose shell isn't full, DD-RSH-CAM's gap can be far too wide: by 1 to 3 eV in the monoxides from MnO to NiO (Liu et al., 2020, J. Phys.: Condens. Matter 32, 015502). In our tests it is 0.7 eV too wide in TiO₂, whose shell is empty, and in LiCoO₂, whose cobalt has no moment, it is 6.5 eV where HSE06 gives 4.2. Our DFT code then relaxed each of VASP's DD-RSH-CAM supercells further, with its own PAW files, starting from VASP's spins, and sought no other spin. The hybrid's structures, energies and forces, the potentials for its size corrections and the perfect cell's moves, gain and levels are all our DFT code's. VASP's runs give only the shapes and heights of the defect's orbitals, which decide whether a state counts, and the atoms' shares of the spin.", "With r²SCAN, VASP also relaxed the states that are stable or nearly so in a larger supercell, of 130 atoms whose images lie 12.4 Å apart, and corrected them likewise. That changed their energies by −0.05 eV at +2. DD-RSH-CAM wasn't run in that cell, and its energies at those charges are given the same changes.", "As the Fermi level rises through the gap, the defect's charge goes from +2 to +1, then 0. (+2/+1) lies 3.92 eV above the valence-band top and 0.34 eV below the conduction-band bottom. (+1/0) isn't settled: at a charge of 0, a further electron may well be held like the one before it, but this method can't show by how much. It isn't known whether the defect can turn negative.", "Counting from the valence-band top, the study from r²SCAN's energies, in HSE06's gap of 3.3 eV, has (+2/+1) shallow, under 0.01 eV from the conduction-band bottom by a hydrogen-like model; (+1/0) shallow, under 0.01 eV from the conduction-band bottom by a hydrogen-like model.", "At a charge of +2, it has 6 O at 2.02 to 2.28 Å, where Sr had 12 O at 2.76 Å (of which 6 O are now 3.20 to 3.48 Å away), and lies 0.8 Å off the site. At a charge of +1, with one unpaired electron and 92% of the atoms' spin on one Ti, it has 6 O at 2.02 to 2.26 Å, where Sr had 12 O at 2.76 Å (of which 6 O are now 3.23 to 3.48 Å away), and lies 0.8 Å off the site.", "At a charge of +1 the defect can capture a hole from the valence-band top, which frees 3.92 eV. The atoms then move, and give 1.04 eV to phonons, so the emission peaks at 2.88 eV. Of that relaxation, 0.36 eV is the correction for the cell's size, mostly for the ions' polarisation beyond it. The motion and its forces are only those within the cell. By the forces that set off that motion, the phonons' mean energy is 93 meV, and so the Huang–Rhys factor is 11. That makes the band 0.73 eV wide at half its height in the cold, and 0.75 eV at 300 K. The two states' parabolas cross 2.0 eV up, which is the classical barrier to capture without light. Any error in DD-RSH-CAM's gap passes into these energies. Stiff modes rule the phonons' mean energy, so the Huang–Rhys factor is a lower bound. This isn't the light of a transition within Zr's own d or f shells, which wasn't calculated. This hybrid's light wasn't checked against measurement.", "The functionals r²SCAN, HSE06 and DD-RSH-CAM agree that this defect can turn positive (a donor level), and that it is stable at a charge of +2, +1 and 0. A level counts here however deep it is, and needn't dope the crystal. Further charges may be stable in each. Of the levels that can be compared, (+2/+1) differs most: r²SCAN, HSE06 and DD-RSH-CAM put it 100%, 100% and 92% of the way up their gaps, and differ by 8% of the gap. In r²SCAN and HSE06 it is taken as shallow, with a hydrogen-like model's depth. Levels that aren't settled in DD-RSH-CAM are left out of this comparison, and the functionals may differ more on those. These results aren't independent: each hybrid starts from r²SCAN's structures and spins and tries no other charge, and r²SCAN takes HSE06's band edges."]}, "run_times": {"this_property": ["Our DFT code, r²SCAN DFPT permittivity and Born charges with their ground state (5 atoms, 256 k-points, further k-points of its own for the field's response): 14 s on 4 vCPUs (Intel Xeon Platinum 8259CL).", "Our DFT code, RPA@r²SCAN dielectric matrix at one q-point with its ground state (5 atoms, 2×2×2 k-mesh, 535 empty bands, 150 eV screening cutoff): 4 s on 4 vCPUs (AMD EPYC).", "Our DFT code, DD-RSH-CAM single point (5 atoms, 128 k-points): 7 s on 16 vCPUs (AMD EPYC).", "Our DFT code, r²SCAN single point (5 atoms, 128 k-points): 6 s on 4 vCPUs (Intel Xeon Platinum 8259CL).", "Our DFT code, HSE06 single point (5 atoms, 128 k-points): 5 s on 16 vCPUs (AMD EPYC).", "Our DFT code, r²SCAN single point with band energies (5 atoms, 500 k-points, bands at 4 k-points): 4 s on 4 vCPUs (AMD EPYC).", "Our DFT code, r²SCAN DFPT Γ-point phonons, permittivity and Born charges with their ground state (5 atoms, 256 k-points, further k-points of its own for the field's response): 16 s on 4 vCPUs (Intel Xeon 6975P-C).", "pydefect, finite-size charge corrections, 20 runs: 2 to 4 s each on 4 vCPUs, summing to 52 s.", "Our DFT code, DD-RSH-CAM single point of a supercell, 2 runs (60 atoms, 1 k-point): 1.9 to 4.1 min each on 4 vCPUs (Intel Xeon).", "Our DFT code, DD-RSH-CAM further relaxation of a supercell's atoms, 3 runs (60 atoms, 1 k-point): from 5.8 min (1 step) to 36 min (spin-polarised, 7 steps) on 4 vCPUs (Intel Xeon), summing to 51 min.", "Its runs, timed or not, include those on the perfect crystal, and the semilocal search for the defect's structures."]}}